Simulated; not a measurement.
{"formula": "Fe3Co4Al", "space_group": "P4/mmm", "property": "orbital make-up of the electronic states", "method": {"name": "r²SCAN, with Löwdin's projections of the states", "program": "our DFT code", "known_error": "In our tests on 61 crystals, our DFT code and VASP agreed within 0.05 eV on a centre and 1 point on a share nine times in ten, but another choice of orbitals often changes a share by 10 to 60% of itself, and typically moves a centre by 0.1 eV, or by 0.3 for an early metal's d and 0.7 for a metal's p."}, "notes": ["Our DFT code projects the states on free atoms' orbitals, made orthogonal by Löwdin's method, and our own script averages over energy, so counts and shares are approximate.", "A shell's centre is the mean energy of the middle 80% of its filled states, over all its element's atoms, and its marks are the means around their 10% and 90% points. Its count includes its share of the bonds, so a formally empty shell has one too.", "Energies are from the Fermi level, and states are counted down to −12 eV, or −17 for Al 3p. A shell may have gaps between its marks, so its centre is a mean and needn't be a level. Weight in a distant band can pull a mark far out, and the centre too.", "Densities of states are of both spins, and are converged to about 5%, except beside narrow peaks and in dips. Those at the Fermi level are averaged over about 0.1 eV, so beside a steep edge they take in its tail.", "The rest of the states lies in shells that aren't named, such as most elements' outer s, or in no orbital, as between the atoms. Most metals' empty p shells aren't projected on, so their neighbours' counts and shares take in part of that weight.", "The remaining notes are on the crystal's structure and ground state.", "r²SCAN can give a metal moments that are too large, or that the real one lacks, and can choose the wrong order."], "values": {"filled_shells": {"Fe 3d": {"electrons_per_atom": 6.6, "centre_eV": -3.38, "lower_mark_eV": -5.3, "upper_mark_eV": -1.6}, "Co 3d": {"electrons_per_atom": 7.8, "centre_eV": -2.56, "lower_mark_eV": -4.7, "upper_mark_eV": -1.1}, "Al 3p": {"electrons_per_atom": 2.8, "centre_eV": -4.03, "lower_mark_eV": -6.9, "upper_mark_eV": -1.2}}, "states_at_the_fermi_level_per_eV_per_atom": 0.18, "mean_states_per_eV_per_atom_in_ranges_from_the_fermi_level": {"−1.5 to 0 eV": 0.7, "−0.3 to 0 eV": 0.17, "0 to 0.3 eV": 0.2, "0 to 1.5 eV": 0.8}, "shares_at_the_fermi_level_percent": {"Co 3d": 26, "Fe 3d": 21, "Al 3p": 14, "the rest": 39}, "states_at_the_fermi_level_per_eV_per_atom_of_its_element": {"Fe 3d": 0.1, "Co 3d": 0.094, "Al 3p": 0.2}}, "structure": {"cell": {"a": 4.013, "c": 5.683}, "sites": [["Fe", "1a", 0, 0, 0], ["Fe", "1b", 0, 0, 0.5], ["Fe", "1c", 0.5, 0.5, 0], ["Co", "4i", 0, 0.5, 0.2445], ["Al", "1d", 0.5, 0.5, 0.5]], "relaxed_in": "r²SCAN", "starting_structure": "a calculated one from the Alexandria database"}, "ground_state": {"method": "r²SCAN", "program": "our DFT code", "energy_above_hull_meV_per_atom": 0, "magnetic_order": "ferromagnetic"}, "notes_on_the_results": {"notes": ["Within 1.5 eV of the Fermi level the density of states, per eV and atom and averaged over about 0.1 eV, is highest (1.90) at the lower end of that range. Within 1.5 eV of the Fermi level it is lowest (0.16) at −0.20 eV."]}, "run_times": {"this_property": ["Our DFT code, r²SCAN single point with density of states (8 atoms, 486 k-points, 3,072-point k-mesh for the density of states, spin-polarised): 25 s on 16 vCPUs (AMD EPYC)."]}}